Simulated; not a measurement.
{"material": "amorphous SiO₂/largely crystalline HfO₂ with an oxide layer of 75% Tm and 25% Po", "family": "dipole layers between amorphous silica and largely crystalline hafnia", "design": {"dopant": "Po", "codopant": "Tm", "share": 75}, "added_cations_1e14_per_cm2": {"Po": 1.81, "Tm": 5.44}, "method": "Learned potentials made this structure. NEP89 quenched the two films, and PET-MAD relaxed them, and then, with every mass set to 25 u, melted the middle of the stack at 5000 K, held it at 3200 K for 4.5 ps, cooled it to 1400 K in 9 ps and then to 100 K, and relaxed it. r²SCAN in our DFT code at 500 eV (PAW, Γ point, dipole correction) then relaxed it for up to 12 steps, towards 0.12 eV/Å. Atoms tagged 0 stayed where the potentials put them, and those tagged 2 moved as one body. The undoped stacks' and crystalline oxides' values were calculated beforehand in our DFT code, with the same PAW files. A threshold shift is the vacuum step of a blank, which is the same stack with a layer of HfO₂, less this stack's. The learned potential is poor for open 4f shells, so it melted Lu in place of Tm, and only the DFT relaxation tells the two apart. There Tm is trivalent, with its 4f electrons held in the core, so their levels are left out of the gap.", "check_against_measurements": "This method missed its check: for six elements, differences between mean shifts were 0.32 V off, where 0.25 was allowed and predicting no change gives 0.44. That supports a large change's direction, and not its size. The other quantities are unchecked. No measured shift was compared for Po. No measured shift was compared for Tm.", "limits": "There is no silicon channel, gate metal or fixed charge, and the layer was put at the interface by hand. The potentials have no explicit long-range electrostatics. PET-MAD's energies favour large dipoles more than r²SCAN's do, so it probably exaggerates differences between layers. The slab's free faces can set its gap. The melt's height is fixed by an assumed volume for each oxide, which the added thickness mostly repeats.", "note": "This is one small glass. Its step scatters from glass to glass by 0.6 to 1.2 V, depending on the layer, so only the mean of many is a prediction. A state's shares are as our DFT code divides it among the atoms, and another division would give other shares.", "caution": "Some of these results are doubtful; see the notes after them.", "zero_of_the_shifts": "The blank only adds HfO₂ to HfO₂, which should shift nothing, yet its vacuum step lies 0.26 ± 0.05 V from that of the stack with no layer, for an unknown cause. So the zero of these shifts is unsure by about that much, and those from the blank were mostly more negative than the measured ones.", "threshold_shift_of_all_cells_V": {"mean": -0.529, "standard_error": 0.073, "cells": 125, "mean_from_the_stack_with_no_layer": -0.262}, "r2SCAN": {"vacuum_step_hafnia_less_silica_eV": 0.661, "slab_gap_eV": 1.648, "highest_filled_state_shares": {"O": 0.94, "Si": 0.0, "Hf": 0.05, "Tm": 0.0, "Po": 0.0}, "lowest_empty_state_shares": {"O": 0.45, "Si": 0.02, "Hf": 0.01, "Tm": 0.01, "Po": 0.51}, "threshold_shift_V": -2.288, "largest_force_left_eV_per_angstrom": 0.16, "dopants": {"Po": {"effective_coordination_number": 2.87, "oxygen_bond_angstrom": 2.011, "share_of_its_oxygens_on_Si": 0.33, "share_of_its_oxygens_on_Hf": 0.5}, "Tm": {"effective_coordination_number": 5.04, "oxygen_bond_angstrom": 2.195, "share_of_its_oxygens_on_Si": 0.27, "share_of_its_oxygens_on_Hf": 0.77}}, "Si_O_Si_bridges": 43, "oxygens_on_one_Si": 10, "O_O_bonds": 0}, "structure_from_the_learned_potentials": {"cell_angstrom": [10.5, 10.5, 29.0], "elements": "O O O Si O Si Si Si O O O O O O Si O Si Si O O O O O O Si O Si O O Si Si Si O Si O O O Si Si O O O O O O O O Si O O O Si O Si O O O O O O Si O Si O Si O Si O Si O Si O O O O O O O Hf O O O O O O Hf Hf Hf O Hf O Hf O O Hf O O O O O O O O O O Hf O O Hf O O O O Hf O Hf Hf O O O O Hf O Hf O O Hf O O O Hf Hf O O Hf Hf Hf Hf O Hf Hf O O Hf O O O Tm Tm Tm Po O O O Tm Tm O O O O O Po O Tm O", "tags": "101000111111111001111000110001010101111100111011101011100000001001110000112112112122122211111222121211211222112211112222212112211111212222212221111111111111111111111", "positions_angstrom": [[4.436, 8.157, 11.045], [4.009, 0.845, 5.676], [1.105, 3.275, 14.904], [4.506, 9.771, 5.791], [3.148, 3.468, 6.143], [2.521, 4.906, 6.74], [3.029, 5.484, 9.639], [9.111, 2.985, 9.174], [0.62, 0.531, 20.365], [0.01, 2.762, 9.988], [10.231, 0.188, 16.295], [8.683, 6.65, 12.796], [2.123, 6.821, 9.788], [10.024, 4.457, 13.175], [3.816, 9.586, 11.566], [4.399, 2.02, 8.036], [7.486, 9.611, 5.982], [4.078, 1.58, 9.628], [2.595, 2.134, 9.975], [2.092, 4.486, 10.481], [2.222, 9.285, 11.888], [7.993, 0.663, 5.841], [10.472, 0.589, 6.226], [8.596, 8.468, 5.568], [7.515, 9.878, 10.591], [6.706, 6.715, 11.055], [9.773, 7.464, 6.124], [3.448, 8.718, 5.08], [9.188, 4.302, 8.253], [0.316, 3.074, 13.506], [3.411, 1.947, 6.738], [7.336, 7.451, 12.367], [0.634, 7.739, 5.234], [1.46, 3.018, 10.653], [2.069, 1.305, 7.397], [0.201, 1.845, 18.334], [1.78, 0.402, 14.32], [9.981, 5.832, 12.36], [0.836, 6.865, 10.764], [7.554, 0.892, 11.146], [2.666, 6.396, 6.032], [0.243, 10.16, 8.621], [8.613, 9.367, 9.547], [5.318, 2.286, 10.395], [2.283, 8.494, 16.035], [9.349, 5.873, 6.051], [6.14, 9.767, 9.737], [0.003, 0.292, 18.894], [10.123, 5.712, 10.709], [8.902, 1.745, 8.119], [3.872, 0.087, 10.244], [9.834, 4.478, 6.765], [4.463, 5.649, 10.349], [6.797, 2.351, 11.061], [1.362, 2.741, 12.257], [1.863, 9.152, 6.92], [10.144, 7.732, 7.701], [6.03, 9.548, 5.209], [9.42, 3.087, 5.96], [0.948, 4.583, 6.914], [9.185, 1.55, 6.519], [3.348, 5.159, 8.097], [5.32, 7.031, 10.304], [7.209, 9.273, 7.545], [2.166, 7.961, 5.806], [3.559, 0.887, 16.403], [9.992, 8.796, 8.98], [7.844, 3.193, 10.144], [1.078, 0.036, 7.281], [4.611, 9.432, 7.389], [5.838, 8.989, 8.343], [5.655, 7.423, 8.732], [3.88, 9.419, 18.458], [6.34, 7.528, 13.578], [1.714, 4.266, 23.868], [4.884, 8.437, 16.073], [0.747, 7.806, 20.284], [4.153, 0.757, 23.918], [8.278, 0.568, 16.94], [5.202, 6.154, 18.062], [1.75, 2.52, 21.911], [2.212, 6.305, 17.762], [1.713, 0.766, 23.864], [6.966, 7.761, 23.869], [3.221, 7.554, 19.739], [5.591, 4.26, 22.395], [0.343, 4.263, 22.392], [8.259, 6.009, 23.492], [1.11, 9.76, 18.258], [6.625, 2.696, 19.794], [8.731, 8.481, 16.461], [1.88, 6.096, 19.781], [7.534, 4.729, 18.004], [4.156, 4.259, 23.919], [5.591, 0.758, 22.396], [9.404, 0.762, 23.92], [3.006, 4.446, 19.944], [1.752, 9.511, 21.91], [8.121, 7.244, 18.853], [9.407, 4.261, 23.918], [8.109, 2.004, 18.702], [9.038, 10.158, 18.821], [9.722, 2.514, 22.102], [6.466, 10.31, 17.791], [10.494, 6.734, 15.881], [8.257, 9.509, 23.494], [9.727, 9.514, 22.105], [4.474, 2.509, 22.105], [8.738, 6.468, 17.072], [0.428, 4.155, 20.097], [7.001, 6.012, 21.909], [9.725, 6.012, 22.099], [6.259, 3.531, 15.077], [4.648, 0.796, 18.114], [5.955, 7.723, 20.313], [9.347, 3.608, 18.798], [8.256, 2.511, 23.495], [4.476, 9.508, 22.102], [7.002, 9.506, 21.911], [6.966, 4.263, 23.865], [1.715, 7.76, 23.862], [5.856, 4.64, 16.88], [1.752, 6.008, 21.906], [0.279, 8.744, 15.82], [2.058, 3.321, 17.557], [4.476, 6.009, 22.102], [0.34, 0.765, 22.395], [3.106, 1.093, 19.465], [10.377, 8.958, 13.864], [5.624, 4.355, 20.317], [2.279, 9.387, 19.868], [2.044, 2.846, 19.553], [9.407, 7.759, 23.915], [5.852, 0.823, 20.178], [0.343, 7.76, 22.39], [5.594, 7.758, 22.395], [3.007, 6.008, 23.491], [3.006, 2.51, 23.494], [4.156, 7.758, 23.919], [6.79, 5.958, 19.754], [3.007, 9.508, 23.493], [6.999, 2.509, 21.912], [6.963, 0.76, 23.865], [3.785, 7.611, 17.571], [7.7, 8.979, 11.909], [8.183, 4.225, 20.26], [9.764, 1.851, 13.494], [7.727, 1.974, 14.281], [6.829, 8.424, 15.377], [7.171, 9.345, 19.634], [4.917, 4.264, 13.77], [4.116, 4.982, 15.549], [4.452, 10.078, 12.943], [7.311, 0.109, 15.156], [1.441, 1.607, 16.332], [3.644, 9.808, 14.948], [8.462, 2.354, 16.16], [0.913, 6.696, 12.406], [10.081, 4.907, 17.491], [0.141, 8.241, 10.338], [6.648, 2.929, 12.55], [0.664, 10.381, 12.729], [5.442, 2.783, 18.009], [1.376, 5.028, 16.329], [7.094, 6.221, 16.004]]}, "structure_after_r2SCAN": {"cell_angstrom": [10.5, 10.5, 29.0], "elements": "O O O Si O Si Si Si O O O O O O Si O Si Si O O O O O O Si O Si O O Si Si Si O Si O O O Si Si O O O O O O O O Si O O O Si O Si O O O O O O Si O Si O Si O Si O Si O Si O O O O O O O Hf O O O O O O Hf Hf Hf O Hf O Hf O O Hf O O O O O O O O O O Hf O O Hf O O O O Hf O Hf Hf O O O O Hf O Hf O O Hf O O O Hf Hf O O Hf Hf Hf Hf O Hf Hf O O Hf O O O Tm Tm Tm Po O O O Tm Tm O O O O O Po O Tm O", "tags": "101000111111111001111000110001010101111100111011101011100000001001110000112112112122122211111222121211211222112211112222212112211111212222212221111111111111111111111", "positions_angstrom": [[4.576, 8.053, 11.082], [4.009, 0.845, 5.676], [1.26, 3.27, 14.824], [4.506, 9.771, 5.791], [3.148, 3.468, 6.143], [2.521, 4.906, 6.74], [3.083, 5.436, 9.647], [9.144, 2.974, 9.166], [0.94, 0.416, 20.204], [0.06, 2.755, 9.944], [10.468, 0.28, 16.153], [8.805, 6.62, 12.723], [2.246, 6.808, 9.82], [10.102, 4.405, 13.123], [3.926, 9.517, 11.512], [4.399, 2.02, 8.036], [7.486, 9.611, 5.982], [4.106, 1.485, 9.604], [2.637, 2.045, 9.979], [2.141, 4.428, 10.438], [2.379, 9.185, 11.931], [7.993, 0.663, 5.841], [10.472, 0.589, 6.226], [8.596, 8.468, 5.568], [7.505, 9.811, 10.662], [6.818, 6.545, 10.917], [9.773, 7.464, 6.124], [3.448, 8.718, 5.08], [9.188, 4.302, 8.253], [0.424, 3.027, 13.475], [3.411, 1.947, 6.738], [7.409, 7.248, 12.242], [0.634, 7.739, 5.234], [1.513, 2.961, 10.624], [2.069, 1.305, 7.397], [0.525, 1.835, 18.236], [2.085, 0.476, 14.229], [10.118, 5.782, 12.325], [0.946, 6.884, 10.767], [7.59, 0.815, 11.241], [2.666, 6.396, 6.032], [0.243, 10.16, 8.621], [8.633, 9.255, 9.66], [5.375, 2.124, 10.364], [2.596, 8.505, 15.899], [9.349, 5.873, 6.051], [6.176, 9.748, 9.741], [0.288, 0.273, 18.746], [10.236, 5.729, 10.672], [8.902, 1.745, 8.119], [3.876, -0.045, 10.131], [9.834, 4.478, 6.765], [4.535, 5.561, 10.33], [6.828, 2.284, 11.052], [1.443, 2.709, 12.214], [1.863, 9.152, 6.92], [10.144, 7.732, 7.701], [6.03, 9.548, 5.209], [9.42, 3.087, 5.96], [0.948, 4.583, 6.914], [9.185, 1.55, 6.519], [3.348, 5.159, 8.097], [5.384, 6.94, 10.261], [7.209, 9.273, 7.545], [2.166, 7.961, 5.806], [3.888, 0.899, 16.29], [10.022, 8.783, 9.005], [7.876, 3.113, 10.128], [1.078, 0.036, 7.281], [4.611, 9.432, 7.389], [5.838, 8.989, 8.343], [5.655, 7.423, 8.732], [4.146, 9.393, 18.285], [6.379, 6.997, 13.481], [2.041, 4.223, 23.731], [5.215, 8.394, 15.887], [1.1, 7.778, 20.106], [4.48, 0.714, 23.781], [8.51, 0.577, 16.81], [5.534, 6.119, 17.93], [2.076, 2.476, 21.774], [2.554, 6.285, 17.636], [2.04, 0.723, 23.728], [7.292, 7.717, 23.732], [3.572, 7.52, 19.6], [5.917, 4.217, 22.258], [0.669, 4.22, 22.256], [8.586, 5.966, 23.356], [1.346, 9.714, 18.035], [6.967, 2.65, 19.695], [8.97, 8.526, 16.417], [2.254, 6.055, 19.673], [7.86, 4.74, 17.895], [4.482, 4.216, 23.782], [5.917, 0.715, 22.259], [9.73, 0.719, 23.784], [3.373, 4.405, 19.81], [2.078, 9.468, 21.774], [8.465, 7.223, 18.794], [9.733, 4.218, 23.781], [8.43, 2.004, 18.546], [9.316, 10.172, 18.673], [10.049, 2.471, 21.966], [6.755, 10.244, 17.635], [10.78, 6.799, 15.872], [8.584, 9.466, 23.357], [10.054, 9.471, 21.968], [4.801, 2.466, 21.968], [9.029, 6.483, 17.01], [0.778, 4.142, 19.968], [7.327, 5.968, 21.772], [10.052, 5.968, 21.962], [6.558, 3.826, 14.888], [4.959, 0.753, 18.026], [6.256, 7.684, 20.169], [9.69, 3.589, 18.709], [8.583, 2.468, 23.358], [4.802, 9.465, 21.966], [7.328, 9.462, 21.775], [7.292, 4.22, 23.728], [2.042, 7.716, 23.725], [6.204, 4.576, 16.871], [2.078, 5.964, 21.769], [0.589, 8.791, 15.953], [2.358, 3.344, 17.425], [4.802, 5.966, 21.965], [0.666, 0.721, 22.258], [3.403, 1.079, 19.31], [10.656, 8.936, 13.95], [5.965, 4.313, 20.162], [2.541, 9.312, 19.728], [2.378, 2.832, 19.455], [9.734, 7.716, 23.778], [6.166, 0.774, 20.01], [0.669, 7.717, 22.253], [5.92, 7.715, 22.258], [3.333, 5.965, 23.354], [3.332, 2.467, 23.357], [4.482, 7.715, 23.782], [7.118, 5.939, 19.674], [3.334, 9.464, 23.356], [7.326, 2.466, 21.775], [7.289, 0.716, 23.728], [4.116, 7.57, 17.438], [7.544, 8.841, 11.978], [8.516, 4.172, 20.143], [9.889, 1.798, 13.441], [7.817, 1.972, 14.133], [7.17, 8.405, 15.246], [7.481, 9.311, 19.527], [5.454, 4.978, 13.728], [4.417, 5.293, 15.375], [4.691, 10.071, 12.793], [7.532, 0.062, 14.98], [1.769, 1.621, 16.262], [3.934, 9.822, 14.863], [8.5, 2.366, 15.999], [1.033, 6.653, 12.401], [10.359, 4.899, 17.386], [0.27, 8.258, 10.322], [6.672, 2.988, 12.467], [0.868, 10.345, 12.803], [5.779, 2.755, 17.856], [1.624, 5.042, 16.243], [7.42, 6.267, 15.878]]}, "notes_on_the_results": {"known_limit": "Where our DFT code holds a lanthanide's 4f shell in the core, it uses pslibrary's PAW files with an added f projector. That projector was set by agreement with VASP, so a repeat in VASP isn't wholly independent. "}, "run_times": ["melt and quench of 2 cells with the learned potential PET-MAD, 64 runs (165 atoms): 2,279 to 7,648 s each on 4 vCPUs (AMD EPYC, Intel Xeon).", "r²SCAN relaxation in our DFT code, 127 runs (165 atoms): 363 to 1,879 s each on 16 vCPUs (AMD EPYC, Intel Xeon).", "HSE06 single point in our DFT code, 4 runs (165 atoms): 775 to 1,304 s each on 16 vCPUs (AMD EPYC, Intel Xeon)."]}